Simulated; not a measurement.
{"series": "Wet etching by water, with 3 further water molecules: M(OH)–OMOH", "what_changes": "the element M", "about": "These values are gathered from the members' own records, and the series may have further members that aren't given here. A pair of members is compared in the methods that have both. The methods disagree on it if two put it in opposite orders, each by more than any stated margin, and it's otherwise too close to tell if one is within that margin. Signs are counted likewise. A percentage is null where the mean size is within the margin. Agreement between methods doesn't show that they're right.", "quantities": [{"quantity": "the free-energy barrier at 25 °C, in kJ/mol, as the largest rise from the separate reactants, their complex or an intermediate", "methods_and_checks": ["Each cluster is a free molecule, whose name gives the bond that breaks after a dash, or as atoms 1 and 2 of its SMILES, and one step's rate isn't a film's etch rate. The functionals' values are def2-TZVPD single points by PySCF 2.15.1, in SMD water unless another continuum is named, on B3LYP-D4's structures, which a learned potential proposed, and with B3LYP-D4's vibrations. Any CCSD(T) is Psi4 1.11's DLPNO, with MP2's correction to the basis limit and ωB97M-V's solvation. The separate reactants are the cluster alone, and the etchant with its waters, each at 1 mol/L but for water, which is pure. Every method's barrier is along the path whose top is the lowest found by ωB97M-V, though it may start from a minimum beside that path, and every method's highest free energy is on that same path, which needn't be the lowest by the other methods. These calculations missed their check against measurements. ωB97M-V's barriers are 13 kJ/mol (17%) off on average for molecules in water, and order 49 of 53 clearly different pairs rightly, but its differences are about as far off as the measured ones are large. Against films' etch rates it's 27 kJ/mol (30%) off for Si, Ge and their compounds, and 44 (54%) too low for metals' oxides. It orders only 24 of 35 clear pairs of films rightly, and wrongly makes nitride faster than silica in dilute HF, and Ge slower than Si in H₂O₂.", {"for": ["Sn(OH)–OSnOH"], "about": "A metal starts with at most four neighbours here, fewer than it has in many solids, and so may react far more easily than its film. Its levels include its uptake of water, which is taken to be fast, so they aren't like for like with a nonmetal's. It can take up only the case's own few waters, which it shares with any second metal, so it may still have too few."}], "members": [{"member": "Ge(OH)–OGeOH", "note": "Associative.", "ωB97M-V": 36.3, "PBE0-D3(BJ)": 26.2, "r²SCAN-D4": 25.7, "LC-ωPBE-D3(BJ)": 30.0, "ωB97M-V in C-PCM": 40.1}, {"member": "Sn(OH)–OSnOH", "note": "Hydrolysis. Its record lists a doubt.", "ωB97M-V": 23.1, "PBE0-D3(BJ)": 24.0, "r²SCAN-D4": 24.0, "LC-ωPBE-D3(BJ)": 21.5, "ωB97M-V in C-PCM": 20.9}], "agreement": {"margin": 4.0, "all methods": {"on_each_member's_sign": {"agree": 2, "disagree": 0}, "on_each_pair's_order": {"agree": 0, "disagree": 0, "too_close_to_tell": 1}}, "PBE0-D3(BJ) against ωB97M-V": {"on_each_member's_sign": {"agree": 2, "disagree": 0}, "on_each_pair's_order": {"agree": 0, "disagree": 0, "too_close_to_tell": 1}, "mean_difference": -4.6, "mean_absolute_difference_as_percent_of_the_mean_size": 18.5, "mean_absolute_difference_in_changes_between_members_as_percent_of_their_mean_size": 83.3}, "r²SCAN-D4 against ωB97M-V": {"on_each_member's_sign": {"agree": 2, "disagree": 0}, "on_each_pair's_order": {"agree": 0, "disagree": 0, "too_close_to_tell": 1}, "mean_difference": -4.85, "mean_absolute_difference_as_percent_of_the_mean_size": 19.4, "mean_absolute_difference_in_changes_between_members_as_percent_of_their_mean_size": 87.1}, "LC-ωPBE-D3(BJ) against ωB97M-V": {"on_each_member's_sign": {"agree": 2, "disagree": 0}, "on_each_pair's_order": {"agree": 1, "disagree": 0}, "mean_difference": -3.95, "mean_absolute_difference_as_percent_of_the_mean_size": 13.3, "mean_absolute_difference_in_changes_between_members_as_percent_of_their_mean_size": 35.6}, "ωB97M-V in C-PCM against ωB97M-V": {"on_each_member's_sign": {"agree": 2, "disagree": 0}, "on_each_pair's_order": {"agree": 1, "disagree": 0}, "mean_difference": 0.8, "mean_absolute_difference_as_percent_of_the_mean_size": 10.1, "mean_absolute_difference_in_changes_between_members_as_percent_of_their_mean_size": 45.5}}}, {"quantity": "the path's highest free energy above the separate reactants at 25 °C, in kJ/mol", "methods_and_checks": ["Each cluster is a free molecule, whose name gives the bond that breaks after a dash, or as atoms 1 and 2 of its SMILES, and one step's rate isn't a film's etch rate. The functionals' values are def2-TZVPD single points by PySCF 2.15.1, in SMD water unless another continuum is named, on B3LYP-D4's structures, which a learned potential proposed, and with B3LYP-D4's vibrations. Any CCSD(T) is Psi4 1.11's DLPNO, with MP2's correction to the basis limit and ωB97M-V's solvation. The separate reactants are the cluster alone, and the etchant with its waters, each at 1 mol/L but for water, which is pure. Every method's barrier is along the path whose top is the lowest found by ωB97M-V, though it may start from a minimum beside that path, and every method's highest free energy is on that same path, which needn't be the lowest by the other methods. These calculations missed their check against measurements. ωB97M-V's barriers are 13 kJ/mol (17%) off on average for molecules in water, and order 49 of 53 clearly different pairs rightly, but its differences are about as far off as the measured ones are large. Against films' etch rates it's 27 kJ/mol (30%) off for Si, Ge and their compounds, and 44 (54%) too low for metals' oxides. It orders only 24 of 35 clear pairs of films rightly, and wrongly makes nitride faster than silica in dilute HF, and Ge slower than Si in H₂O₂.", {"for": ["Sn(OH)–OSnOH"], "about": "A metal starts with at most four neighbours here, fewer than it has in many solids, and so may react far more easily than its film. Its levels include its uptake of water, which is taken to be fast, so they aren't like for like with a nonmetal's. It can take up only the case's own few waters, which it shares with any second metal, so it may still have too few."}]}, {"quantity": "the free energy of the whole reaction with the neutral reagent, between separate molecules with no explicit water at 25 °C, in kJ/mol", "methods_and_checks": ["Each cluster is a free molecule, whose name gives the bond that breaks after a dash, or as atoms 1 and 2 of its SMILES, and one step's rate isn't a film's etch rate. The functionals' values are def2-TZVPD single points by PySCF 2.15.1, in SMD water unless another continuum is named, on B3LYP-D4's structures, which a learned potential proposed, and with B3LYP-D4's vibrations. Any CCSD(T) is Psi4 1.11's DLPNO, with MP2's correction to the basis limit and ωB97M-V's solvation. The separate reactants are the cluster alone, and the etchant with its waters, each at 1 mol/L but for water, which is pure.", "Against eight measured equilibria, ωB97M-V's net reactions are 28 kJ/mol (109%) too favourable for the four in which HF replaces a borate's OH, and 6 (47%) off on average for the rest."]}]}